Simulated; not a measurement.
{"formula": "Ti3CuZn2", "space_group": "P4/mmm", "property": "optical response and colour of a metal", "method": {"name": "r²SCAN", "program": "dft", "known_error": "In our tests on 21 metals, its reflectance near 633 nm missed the measured one by 4 percentage points in the median, but by 19 to 28 in copper, TiN and AuAl₂, and in an earlier test by 38 in VN."}, "notes": ["The spectrum is that of independent particles, without local fields or spin–orbit coupling. The free electrons' damping isn't calculated, but taken as 0.1 eV. The transitions between bands are smeared by 0.1 eV, and their lifetimes, which would smooth peaks and dips, are left out.", "A reflectance is a flat surface's at normal incidence, and the colour is that of its mirror reflection in daylight. They and ε are means over polarisations. The film is free-standing and has that mean ε, and the sunlight is AM1.5G. The sphere is far smaller than the wavelength, and a value for a range is a mean over photon energy. The dip is the lowest clear local minimum from 390 to 750 nm, and its place is only rough.", "These are the figures of the magnetic order that is given, and can change much with that order. The plasma energy and colour can be far off if the moments are false.", "The lowest plasmon is taken as the first energy at which ε₁ rises through zero with an ε₂ under 2, or under 5 if that zero is sharp. The strongest peak of energy loss can lie far higher. Over 8 eV ε₁ often grazes zero, so the plasmon can be many eV wide, and another zero could have counted. Its energy hasn't been tested against measurement.", "The remaining notes are on the crystal's structure and ground state.", "r²SCAN can give a metal moments that are too large, or that the real one lacks, and can choose the wrong order."], "caution": "The crystal's structure or ground state is in some doubt; see the notes after the results.", "values": {"unscreened_plasma_energy_of_free_electrons_eV": 4.5, "least_unscreened_plasma_energy_over_polarisations_eV": 3.63, "polarisation_of_plasmon_and_onset": "across c", "lowest_plasmon_eV": 14.86, "interband_onset_eV": null, "reflectance_percent": {"450 nm": 51, "550 nm": 47, "633 nm": 50, "650 nm": 51}, "permittivity_at_633_nm": {"ε1": 0.34, "ε2": 17}, "dip_in_reflectance": {"wavelength_nm": 550, "reflectance_percent": 47}, "interband_ε2": {"0.5 eV": 56, "0.75 eV": 35, "1 eV": 22, "1.25 eV": 18, "1.5 eV": 19, "2 eV": 16, "3 eV": 14, "5 eV": 6.3}, "colour_CIELAB": {"L*": 75, "a*": 2, "b*": -2, "C*": 3}, "sunlight_absorbed_by_an_opaque_piece_percent": 43, "daylight_through_a_10_nm_film_percent": 27, "width_of_hyperbolic_range_eV": 0.0, "absorption_of_a_small_sphere_in_water_um2_per_um3": {"400 to 700 nm": 16, "700 to 1350 nm": 6.9}, "mean_interband_ε2_from_800_to_2500_nm": 28}, "structure": {"cell": {"a": 2.805, "c": 11.426}, "sites": [["Ti", "1a", 0, 0, 0], ["Ti", "2g", 0, 0, 0.34], ["Cu", "1d", 0.5, 0.5, 0.5], ["Zn", "2h", 0.5, 0.5, 0.1704]], "relaxed_in": "r²SCAN", "starting_structure": "a calculated one from the Alexandria database"}, "ground_state": {"method": "r²SCAN", "program": "dft", "energy_above_hull_meV_per_atom": 25, "magnetic_order": "antiferromagnetic", "kind_of_order_is_decided_in_this_method": false}, "notes_on_the_results": {"notes": ["The free electrons' plasma energy is 4.50 eV (4.9 across c and 3.6 along c). The plasmon is given for light polarised across c, where the crystal conducts best. That polarisation's ε₁ first rises through zero at 1.75 eV, but with an ε₂ of 17 that is too damped to count as a plasmon. The lowest zero that is sharp, or has little loss, is the plasmon at 14.86 eV.", "Up to 8 eV, the mean ε₂ of the transitions between bands has a local peak of 9.7 at 6.0 eV. For light polarised across c, the ε₂ of the transitions between bands is already over 1 at 0.3 eV, the lowest energy that is looked at, so no onset is given. A clear window, in which it stays under 1 just above the plasmon, is looked for only where the plasmon lies under 5 eV.", "At 633 nm, by axis, ε is 1.6 + 16i across c and −2.2 + 17i along c. Depending on the polarisation, it reflects 49% across c and 54% along c, a contrast of 5 points.", "Between 0.5 and 5 eV, a small sphere of it in water absorbs with its most prominent peak at 4.28 eV, where its cross-section for each volume is 60 μm² per μm³ and ε is −0.04 + 5.2i for the polarisation that absorbs most. The sphere's plasmon needs ε₁ near −3.5 and a small ε₂.", "From 5.95 eV to 6.83 eV, ε₁ is negative for one polarisation and positive for another, and that is the widest of several such stretches. But to count as hyperbolic it has to be larger in size than ε₂ in both, and no such range is 0.05 eV wide. Within that stretch it comes nearest at 6.17 eV, where ε is −2.0 + 9.7i across c and 1.7 + 7.8i along c.", "The remaining notes are on the crystal's structure and ground state.", "The magnetic order is undecided, since the lowest states are too close to rank with confidence."]}, "run_times": {"this_property": ["r²SCAN single point with independent-particle optics (12 atoms, 648 k-points, 168 bands, k·p interpolation between the k-points, spin-polarised): 2.6 min on 16 vCPUs (AMD EPYC)."]}}